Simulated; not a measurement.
{"formula": "Ge", "space_group": "I4/mmm", "property": "band gap", "method": {"name": "HSE06, without phonons or spin–orbit coupling, but for the values that name the coupling", "program": "dft", "known_error": "In our tests on 27 semiconductors to which it gave under 1 eV, HSE06 missed the measured gap by 0.2 eV on average."}, "notes": ["The change that spin–orbit coupling makes to the gap is from HSE06 made self-consistent with it.", "The gap with the coupling is the one to compare with measurement.", "In our tests on 16 gaps under 4 eV, HSE06 with the coupling was 0.2 eV narrower than measured on average, and it can be 1 eV narrower in an ionic crystal.", "Coordinates of k are in the reciprocal axes of the conventional cell."], "caution": "The crystal's structure or ground state is in some doubt; see the notes after the results.", "structure": {"cell": {"a": 6.947, "c": 4.01}, "sites": [["Ge", "8h", 0.1787, 0.1787, 0]], "relaxed_in": "r²SCAN", "starting_structure": "a calculated one from the Alexandria database"}, "values": {"band_gap_eV": 0.2, "gap_type": "indirect", "valence_top_at": "zone-boundary point k = (1, 0, 0)", "conduction_bottom_at": "zone-boundary point k = (0.5, 0.5, 0.5)", "least_direct_gap_eV": 0.65, "least_direct_gap_at": "zone-boundary point k = (1, 0, 0)", "band_gap_with_spin_orbit_eV": 0.09, "least_direct_gap_with_spin_orbit_eV": 0.54}, "ground_state": {"method": "r²SCAN", "program": "dft", "energy_above_hull_meV_per_atom": 102, "band_gap_eV": 0.0, "magnetic_order": "none"}, "notes_on_the_results": {"notes": ["The remaining notes are on the crystal's structure and ground state.", "Another structure of this formula, a measured one (COD 9011999) in space group Fd-3m, lies 100 meV per atom below the crystal.", "The ground state's bands, in r²SCAN, touch or overlap only slightly, and that functional can close a real gap."]}, "run_times": {"this_property": ["HSE06 single point with band energies, 2 runs (4 atoms, 192 k-points): 17 s (bands at 1 k-point) and 20 s (bands at 3 k-points) on 16 vCPUs (Intel Xeon).", "r²SCAN+SOC single point with band energies (4 atoms, 256 k-points, with a search for the band edges over many further k-points): 8 s on 16 vCPUs (Intel Xeon).", "HSE06+SOC single point (4 atoms, 192 k-points): 64 s on 16 vCPUs (Intel Xeon).", "HSE06+SOC single point with band energies (4 atoms, 192 k-points, bands at 3 k-points): 2.6 min on 16 vCPUs (Intel Xeon).", "Together these used 71 vCPU-minutes."]}}